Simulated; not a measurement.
{"material": "amorphous SiO₂/largely crystalline HfO₂ with an oxide layer of 75% Na and 25% In", "family": "dipole layers between amorphous silica and largely crystalline hafnia", "design": {"dopant": "In", "codopant": "Na", "share": 75}, "added_cations_1e14_per_cm2": {"In": 1.81, "Na": 5.44}, "method": "Learned potentials made this structure. NEP89 quenched the two films, and PET-MAD relaxed them, and then, with every mass set to 25 u, melted the middle of the stack at 5000 K, held it at 3200 K for 4.5 ps, cooled it to 1400 K in 9 ps and then to 100 K, and relaxed it. r²SCAN at 500 eV (PAW, Γ point, dipole correction) then relaxed it for up to 12 steps, towards 0.12 eV/Å. Atoms tagged 0 stayed where the potentials put them, and those tagged 2 moved as one body. The undoped stacks' and crystalline oxides' values were calculated beforehand in the DFT code, with the same PAW files. A threshold shift is the vacuum step of a blank, which is the same stack with a layer of HfO₂, less this stack's.", "check_against_measurements": "This method missed its check: for six elements, differences between mean shifts were 0.32 V off, where 0.25 was allowed and predicting no change gives 0.44. That supports a large change's direction, and not its size. The other quantities are unchecked. No measured shift was compared for In. No measured shift was compared for Na.", "limits": "There is no silicon channel, gate metal or fixed charge, and the layer was put at the interface by hand. The potentials have no explicit long-range electrostatics. PET-MAD's energies favour large dipoles more than r²SCAN's do, so it probably exaggerates differences between layers. The slab's free faces can set its gap. The melt's height is fixed by an assumed volume for each oxide, which the added thickness mostly repeats.", "note": "This is one small glass. Its step scatters from glass to glass by 0.6 to 1.2 V, depending on the layer, so only the mean of many is a prediction. A state's shares are as the DFT code divides it among the atoms, and another division would give other shares.", "zero_of_the_shifts": "The blank only adds HfO₂ to HfO₂, which should shift nothing, yet its vacuum step lies 0.26 ± 0.05 V from that of the stack with no layer, for an unknown cause. So the zero of these shifts is unsure by about that much, and those from the blank were mostly more negative than the measured ones.", "threshold_shift_of_all_cells_V": {"mean": -1.382, "standard_error": 0.087, "cells": 126, "mean_from_the_stack_with_no_layer": -1.115}, "r2SCAN": {"vacuum_step_hafnia_less_silica_eV": -1.537, "slab_gap_eV": 3.331, "highest_filled_state_shares": {"O": 0.94, "Si": 0.05, "Hf": 0.0, "Na": 0.01, "In": 0.0}, "lowest_empty_state_shares": {"O": 0.52, "Si": 0.02, "Hf": 0.11, "Na": 0.05, "In": 0.29}, "threshold_shift_V": -0.848, "largest_force_left_eV_per_angstrom": 0.117, "dopants": {"In": {"effective_coordination_number": 4.78, "oxygen_bond_angstrom": 2.142, "share_of_its_oxygens_on_Si": 0.22, "share_of_its_oxygens_on_Hf": 0.78}, "Na": {"effective_coordination_number": 3.42, "oxygen_bond_angstrom": 2.336, "share_of_its_oxygens_on_Si": 0.9, "share_of_its_oxygens_on_Hf": 0.3}}, "Si_O_Si_bridges": 41, "oxygens_on_one_Si": 14, "O_O_bonds": 0}, "structure_from_the_learned_potentials": {"cell_angstrom": [10.5, 10.5, 28.0], "elements": "O Si Si Si O O O Si O O O Si Si O Si O Si Si Si O Si O O Si O O O Si Si O O O O O Si O O Si O O Si O O O O Si O O Si O O O O Si O Si O O O Si Si O O Si O O O O O O O O Hf O O Hf O O O O Hf O O Hf Hf O Hf O O O Hf O Hf O O O O O Hf O Hf O O O Hf O O Hf O O Hf Hf O O Hf O O O O Hf Hf O O O O Hf O Hf O O Hf O O O Hf O O O Hf O Hf O O Hf O Na In O Na O Na Na Na O In Na O O", "tags": "11100011111001000110111001011001110001011000001100101011000001110010000121212211121221122211111221212111221211112122221122111122221211222222112111111111111111", "positions_angstrom": [[9.521, 3.07, 12.042], [7.915, 5.931, 11.707], [6.443, 7.366, 9.11], [1.159, 3.825, 5.852], [6.919, 7.622, 5.868], [6.469, 1.469, 6.089], [9.544, 5.691, 11.519], [10.364, 4.272, 11.359], [1.352, 4.176, 11.993], [2.048, 10.075, 13.028], [7.491, 2.248, 13.429], [8.874, 3.632, 6.178], [10.361, 4.846, 8.353], [2.608, 1.81, 11.676], [3.841, 4.795, 5.656], [1.033, 4.197, 7.439], [7.846, 0.888, 6.767], [8.12, 0.702, 9.961], [3.908, 8.978, 9.85], [4.77, 3.497, 5.257], [7.896, 6.772, 14.786], [9.746, 0.971, 9.844], [1.693, 2.339, 14.097], [8.081, 8.376, 6.752], [1.217, 0.791, 8.089], [7.111, 8.133, 15.284], [1.856, 8.238, 7.27], [2.484, 0.188, 11.605], [0.415, 0.05, 9.255], [8.982, 2.022, 6.471], [10.392, 9.069, 8.722], [4.702, 9.647, 15.697], [5.415, 8.329, 9.896], [3.922, 7.949, 17.326], [2.26, 1.358, 6.986], [3.602, 4.779, 7.255], [3.718, 9.927, 8.479], [1.484, 8.693, 13.747], [2.317, 4.683, 5.064], [10.437, 4.099, 9.761], [7.875, 2.923, 12.025], [7.567, 8.204, 8.311], [1.594, 2.268, 5.837], [10.159, 4.002, 5.226], [4.715, 6.122, 5.334], [6.066, 3.047, 6.14], [2.832, 7.854, 10.049], [7.76, 9.989, 10.869], [0.318, 7.854, 7.745], [0.245, 6.421, 8.519], [1.342, 10.241, 10.551], [8.157, 9.908, 6.21], [7.276, 4.449, 11.93], [4.162, 3.597, 8.198], [7.211, 6.544, 10.346], [3.33, 8.921, 16.125], [7.372, 3.883, 5.616], [3.384, 2.216, 7.798], [7.768, 0.681, 8.352], [3.17, 9.232, 7.103], [5.41, 7.195, 6.344], [4.096, 3.873, 9.739], [7.793, 6.874, 13.057], [2.281, 3.014, 12.761], [5.585, 6.609, 7.859], [2.811, 0.039, 6.21], [7.451, 2.09, 10.688], [9.612, 7.793, 6.624], [8.996, 4.578, 7.5], [4.389, 8.449, 6.412], [5.712, 3.369, 7.712], [3.92, 10.145, 11.057], [4.12, 0.071, 22.508], [0.745, 3.843, 17.834], [5.592, 0.072, 21.123], [2.624, 0.131, 18.688], [2.828, 8.829, 22.88], [8.113, 7.07, 20.928], [5.282, 2.341, 15.68], [6.942, 8.879, 19.192], [0.073, 5.145, 16.44], [8.116, 3.571, 20.93], [7.094, 0.111, 17.12], [4.12, 3.572, 22.51], [6.704, 5.324, 21.414], [4.5, 0.174, 18.27], [3.307, 3.29, 15.352], [5.587, 7.073, 21.12], [0.021, 1.821, 22.931], [0.021, 8.823, 22.933], [5.632, 1.696, 17.583], [9.155, 5.423, 18.182], [8.336, 3.632, 18.819], [6.933, 1.722, 19.25], [1.57, 5.397, 19.4], [2.867, 0.072, 20.922], [5.268, 8.82, 22.936], [1.803, 8.869, 19.295], [9.372, 3.571, 22.511], [2.648, 8.196, 14.849], [1.454, 5.326, 21.409], [1.775, 1.819, 19.334], [7.186, 5.378, 15.167], [1.704, 4.688, 15.488], [1.457, 1.824, 21.407], [0.336, 7.075, 21.118], [9.422, 6.802, 15.476], [6.707, 1.822, 21.416], [4.538, 3.188, 18.338], [9.364, 1.926, 18.694], [6.078, 8.819, 16.913], [7.975, 6.986, 18.828], [5.592, 3.573, 21.124], [6.875, 5.191, 19.346], [1.456, 8.824, 21.406], [0.341, 0.073, 21.117], [0.019, 5.323, 22.933], [5.266, 5.323, 22.936], [9.105, 8.468, 17.985], [2.582, 3.678, 18.77], [9.37, 7.072, 22.51], [8.118, 0.066, 20.93], [3.899, 5.544, 18.665], [0.221, 9.248, 14.646], [4.348, 4.89, 15.967], [8.39, 0.071, 18.666], [2.865, 3.574, 20.926], [9.375, 0.07, 22.51], [8.078, 5.324, 22.884], [8.081, 1.824, 22.885], [0.071, 8.671, 16.567], [2.825, 5.328, 22.88], [2.081, 9.742, 16.821], [6.97, 3.494, 17.312], [6.706, 8.822, 21.414], [2.86, 7.081, 20.924], [0.34, 3.574, 21.118], [2.828, 1.825, 22.879], [4.117, 7.074, 22.509], [5.269, 1.822, 22.936], [2.526, 7.014, 18.711], [10.077, 0.067, 17.208], [8.078, 8.821, 22.886], [5.46, 5.047, 17.547], [1.265, 7.458, 12.824], [2.67, 6.02, 13.934], [7.329, 3.319, 15.185], [6.449, 6.884, 17.505], [0.657, 7.731, 10.773], [2.505, 2.174, 16.927], [3.265, 5.736, 10.363], [4.933, 2.05, 10.657], [10.331, 1.094, 13.66], [9.446, 3.387, 15.901], [0.295, 2.01, 16.996], [6.865, 9.1, 12.591], [3.587, 3.782, 13.315], [1.086, 7.01, 17.211]]}, "structure_after_r2SCAN": {"cell_angstrom": [10.5, 10.5, 28.0], "elements": "O Si Si Si O O O Si O O O Si Si O Si O Si Si Si O Si O O Si O O O Si Si O O O O O Si O O Si O O Si O O O O Si O O Si O O O O Si O Si O O O Si Si O O Si O O O O O O O O Hf O O Hf O O O O Hf O O Hf Hf O Hf O O O Hf O Hf O O O O O Hf O Hf O O O Hf O O Hf O O Hf Hf O O Hf O O O O Hf Hf O O O O Hf O Hf O O Hf O O O Hf O O O Hf O Hf O O Hf O Na In O Na O Na Na Na O In Na O O", "tags": "11100011111001000110111001011001110001011000001100101011000001110010000121212211121221122211111221212111221211112122221122111122221211222222112111111111111111", "positions_angstrom": [[9.394, 3.099, 12.029], [7.799, 5.969, 11.632], [6.414, 7.386, 9.079], [1.159, 3.825, 5.852], [6.919, 7.622, 5.868], [6.469, 1.469, 6.089], [9.423, 5.708, 11.5], [10.23, 4.299, 11.327], [1.242, 4.22, 11.872], [1.933, 10.099, 12.957], [7.24, 2.277, 13.3], [8.874, 3.632, 6.178], [10.361, 4.846, 8.353], [2.523, 1.813, 11.562], [3.841, 4.795, 5.656], [1.033, 4.197, 7.439], [7.846, 0.888, 6.767], [8.098, 0.755, 9.95], [3.909, 8.984, 9.846], [4.77, 3.497, 5.257], [7.562, 6.952, 14.58], [9.736, 0.98, 9.854], [1.463, 2.384, 13.912], [8.081, 8.376, 6.752], [1.217, 0.791, 8.089], [6.784, 8.341, 14.999], [1.856, 8.238, 7.27], [2.436, 0.189, 11.553], [0.39, 0.059, 9.234], [8.982, 2.022, 6.471], [10.392, 9.069, 8.722], [4.333, 9.806, 15.408], [5.428, 8.379, 9.881], [3.57, 8.175, 17.131], [2.26, 1.358, 6.986], [3.602, 4.779, 7.255], [3.718, 9.927, 8.479], [1.237, 8.72, 13.564], [2.317, 4.683, 5.064], [10.327, 4.085, 9.74], [7.748, 2.965, 11.949], [7.567, 8.204, 8.311], [1.594, 2.268, 5.837], [10.159, 4.002, 5.226], [4.715, 6.122, 5.334], [6.066, 3.047, 6.14], [2.849, 7.846, 10.036], [7.712, 10.095, 10.915], [0.318, 7.854, 7.745], [0.245, 6.421, 8.519], [1.334, 10.199, 10.491], [8.157, 9.908, 6.21], [7.162, 4.496, 11.913], [4.162, 3.597, 8.198], [7.143, 6.493, 10.244], [2.981, 9.078, 15.889], [7.372, 3.883, 5.616], [3.384, 2.216, 7.798], [7.768, 0.681, 8.352], [3.17, 9.232, 7.103], [5.41, 7.195, 6.344], [4.077, 3.868, 9.737], [7.589, 6.998, 12.882], [2.136, 3.029, 12.601], [5.585, 6.609, 7.859], [2.811, 0.039, 6.21], [7.408, 2.176, 10.571], [9.612, 7.793, 6.624], [8.996, 4.578, 7.5], [4.389, 8.449, 6.412], [5.712, 3.369, 7.712], [3.896, 10.145, 11.066], [3.674, 0.299, 22.194], [0.287, 4.015, 17.598], [5.147, 0.3, 20.809], [2.174, 0.389, 18.34], [2.382, 9.057, 22.566], [7.667, 7.298, 20.614], [4.922, 2.459, 15.412], [6.515, 9.092, 18.873], [-0.277, 5.337, 16.187], [7.67, 3.799, 20.616], [6.711, 0.331, 16.834], [3.675, 3.8, 22.196], [6.259, 5.552, 21.1], [4.062, 0.398, 17.984], [2.996, 3.388, 15.182], [5.142, 7.301, 20.807], [-0.424, 2.049, 22.617], [-0.425, 9.051, 22.619], [5.238, 1.878, 17.328], [8.736, 5.631, 17.888], [7.925, 3.84, 18.518], [6.503, 1.961, 18.969], [1.139, 5.631, 19.093], [2.421, 0.301, 20.608], [4.822, 9.048, 22.622], [1.343, 9.11, 18.969], [8.927, 3.799, 22.197], [2.337, 8.204, 14.7], [1.008, 5.554, 21.095], [1.318, 2.045, 19.054], [6.807, 5.581, 14.946], [1.378, 4.793, 15.313], [1.012, 2.052, 21.093], [-0.109, 7.303, 20.804], [9.064, 6.996, 15.287], [6.262, 2.05, 21.102], [4.071, 3.393, 17.953], [8.913, 2.122, 18.335], [5.718, 9.028, 16.633], [7.57, 7.188, 18.525], [5.147, 3.801, 20.81], [6.451, 5.408, 19.038], [1.011, 9.052, 21.092], [-0.104, 0.302, 20.803], [-0.427, 5.551, 22.619], [4.82, 5.551, 22.622], [8.709, 8.685, 17.726], [2.138, 3.897, 18.485], [8.924, 7.3, 22.196], [7.673, 0.294, 20.616], [3.464, 5.737, 18.344], [-0.071, 9.324, 14.36], [4.024, 5.069, 15.635], [8.007, 0.259, 18.366], [2.419, 3.802, 20.612], [8.929, 0.298, 22.196], [7.633, 5.552, 22.57], [7.636, 2.052, 22.571], [-0.293, 8.848, 16.304], [2.379, 5.556, 22.566], [1.708, 9.91, 16.498], [6.553, 3.698, 17.026], [6.26, 9.05, 21.1], [2.415, 7.31, 20.61], [-0.106, 3.802, 20.804], [2.383, 2.053, 22.565], [3.672, 7.302, 22.195], [4.823, 2.05, 22.622], [2.126, 7.245, 18.442], [9.709, 0.252, 16.917], [7.633, 9.05, 22.572], [5.054, 5.266, 17.249], [1.066, 7.484, 12.638], [2.526, 6.088, 13.799], [6.95, 3.518, 14.924], [6.06, 7.093, 17.197], [0.611, 7.756, 10.617], [2.058, 2.253, 16.699], [3.163, 5.71, 10.278], [4.879, 2.045, 10.68], [10.148, 1.028, 13.346], [9.057, 3.638, 15.611], [-0.133, 2.216, 16.65], [6.601, 9.218, 12.536], [3.417, 3.802, 13.182], [0.705, 7.191, 16.942]]}, "run_times": ["melt and quench of 2 cells with the learned potential PET-MAD, 64 runs (158 atoms): 2,750 to 7,012 s each on 4 vCPUs (AMD EPYC, Intel Xeon).", "r²SCAN relaxation, 126 runs (158 atoms): 117 to 786 s each on 16 vCPUs (AMD EPYC, Intel Xeon).", "HSE06 single point, 4 runs (158 atoms): 365 to 646 s each on 16 vCPUs (AMD EPYC)."]}